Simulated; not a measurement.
{"formula": "K4LaNb5O15", "space_group": "C2/m", "property": "relaxed structure and formation energy", "method": {"name": "r²SCAN", "program": "dft", "known_error": "On oxides and halides in our tests, it missed measured formation enthalpies by 0.07 eV per atom and volumes by 1% on average. Its competing phases and elements may have used any of our builds. Put on one zero, their energies agreed within 0.13 meV per atom in nine of ten, but about one magnetic run in fifty ended in another state."}, "notes": ["A learned potential took the relaxation's first steps, and DFT finished it. No distortion of lower symmetry was looked for, except any that an order of spins or orbitals brings, so the crystal may be unstable against one.", "The hull is built from a list of measured and predicted phases of these elements, in the same method. Most of those were relaxed by a learned potential and then loosely by DFT, which in a few left the potential's cell as it was.", "In our tests the cohesive energies of 22 transition metals missed by 0.4 eV per atom on average, and a compound carries its elements' errors in proportion.", "The states at the Fermi level are averaged over about 0.1 eV.", "A label such as K1 counts that element's sites, in the structure's order.", "The formation energy is relative to bcc K, double hcp La, bcc Nb and O₂ molecules.", "Our list of phases has no other structure of this formula, so none was compared."], "structure": {"cell": {"a": 16.997, "b": 5.675, "c": 6.94, "beta": 105.72}, "sites": [["K", "4i", 0.2011, 0, 0.7996], ["K", "4i", 0.3996, 0, 0.5955], ["La", "2a", 0, 0, 0], ["Nb", "2c", 0, 0, 0.5], ["Nb", "4i", 0.2014, 0, 0.3043], ["Nb", "4i", 0.3982, 0, 0.0985], ["O", "2b", 0, 0.5, 0], ["O", "4f", 0.25, 0.25, 0.5], ["O", "4i", 0.0977, 0, 0.3929], ["O", "4i", 0.2993, 0, 0.196], ["O", "8j", 0.0479, 0.2434, 0.7092], ["O", "8j", 0.144, 0.243, 0.0984]], "relaxed_in": "r²SCAN", "before_relaxation": {"source": "a guess, made by putting other elements into another crystal's structure, and relaxing or resizing it with learned potentials", "space_group": "C2/m", "cell": {"a": 17.013, "b": 5.684, "c": 6.951, "beta": 105.74}, "sites": [["K", "4i", 0.2008, 0, 0.7999], ["K", "4i", 0.3999, 0, 0.597], ["La", "2a", 0, 0, 0], ["Nb", "2c", 0, 0, 0.5], ["Nb", "4i", 0.2014, 0, 0.3042], ["Nb", "4i", 0.3984, 0, 0.0986], ["O", "2b", 0, 0.5, 0], ["O", "4f", 0.25, 0.25, 0.5], ["O", "4i", 0.0972, 0, 0.3911], ["O", "4i", 0.2995, 0, 0.1961], ["O", "8j", 0.0478, 0.2433, 0.7093], ["O", "8j", 0.1437, 0.2424, 0.0974]]}}, "values": {"formation_energy_eV_per_atom": -2.9, "energy_above_hull_meV_per_atom": 0, "cohesive_energy_eV_per_atom": 6.18, "band_gap_eV": 0.0, "states_at_fermi_level_per_eV_per_atom": 0.17, "unenhanced_sommerfeld_coefficient_mJ_per_K2_per_mol_of_atoms": 0.4, "density_g_per_cm3": 5.15, "volume_Å3_per_atom": 12.89, "magnetic_order": "none", "dimensions_of_bonding": 3, "is_polar": false, "nearest_neighbours_Å": {"Nb–O": 1.97, "La–O": 2.73, "K–O": 2.8}, "neighbours": {"K1 and K2": "12 O at 2.80 to 2.92 Å [KO₁₂ cuboctahedron]", "La": "12 O at 2.73 to 2.84 Å [LaO₁₂ cuboctahedron]", "Nb1, Nb2 and Nb3": "6 O at 1.97 to 2.03 Å [NbO₆ octahedron, angles 85 to 94°]", "O1": "2 Nb at 2.02 Å (180° apart), 2 La at 2.84 Å and 2 K at 2.86 Å", "O2 and O4": "2 Nb at 1.97 to 2.00 Å (178 to 180° apart) and 4 K at 2.80 to 2.84 Å", "O3, O5 and O6": "2 Nb at 1.99 to 2.03 Å (173 to 176° apart), 1 La at 2.73 to 2.78 Å and 3 K at 2.83 to 2.92 Å"}, "shortest_distances_of_other_pairs_Å": {"K–Nb": 3.43, "La–Nb": 3.47, "Nb–Nb": 3.97, "K–K": 3.98}, "lowest_mixture_of_other_formulas": [{"formula": "KNbO3", "space_group": "R3m", "share_of_atoms": 0.6, "formation_energy_eV_per_atom": -2.777, "structure_is_from": "the Materials Project"}, {"formula": "K2LaNb2O7", "space_group": "Cmcm", "share_of_atoms": 0.24, "formation_energy_eV_per_atom": -2.94, "structure_is_by_analogy": true}, {"formula": "LaNb3O6", "space_group": "P-62m", "share_of_atoms": 0.1, "formation_energy_eV_per_atom": -2.992, "structure_is_from": "our own calculations"}, {"formula": "LaNbO4", "space_group": "C2/c", "share_of_atoms": 0.06, "formation_energy_eV_per_atom": -3.424, "structure_is_from": "the Materials Project"}], "energy_above_that_mixture_meV_per_atom": -23}, "notes_on_the_results": {"notes": ["Through its 12 O, La shares faces with 8 Nb, and corners with 2 La. Through their 6 O, Nb1 and Nb3 each share faces with 2 La, and corners with 6 Nb (Nb–O–Nb 173 to 180°). Through its 6 O, Nb2 shares a face with 1 La, and corners with 6 Nb (Nb–O–Nb 173 to 180°). That count leaves out K.", "The relaxed crystal is itself among the listed phases, one built by analogy with a form of K₄BaNb₅O₁₅.", "No lower state came from starting with parallel or opposed spins. The first, coarse run had moments, which died in the relaxation.", "Its Fermi level lies about 0.6 eV above a gap of about 2.4 eV, with 2 electrons between them for every 25 atoms."]}, "run_times": {"relaxation_and_ground_state": ["The learned potential PET-MAD, first guess at the structure, which DFT may not use (25 atoms): 12 s on 4 vCPUs (Intel Xeon).", "r²SCAN single point, 11 runs: from 5 s (25 atoms, 36 k-points, spin-polarised) to 30 s (50 atoms, 30 k-points, spin-polarised, light settings) on 16 vCPUs, summing to 2.6 min.", "r²SCAN single point, 2 runs (25 atoms, 60 k-points, light settings): 25 to 27 s each on 4 vCPUs (Intel Xeon).", "r²SCAN relaxation, 2 runs (25 atoms, 144 k-points, spin-polarised, 5 steps): 54 to 63 s each on 16 vCPUs (Intel Xeon).", "r²SCAN single point with band energies (25 atoms, 162 k-points, bands at 216 k-points): 38 s on 16 vCPUs (Intel Xeon).", "Together these used 87 vCPU-minutes."]}}